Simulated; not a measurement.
{"formula": "NaSbF4", "space_group": "P2_1/c", "property": "band gap under pressure", "method": {"name": "r²SCAN+rVV10, from cells of slightly less and more volume with the shape and atoms relaxed, at 0 K", "program": "dft", "known_error": "In our tests of r²SCAN on nine mostly stiff crystals without moments, the gap's dE/d ln V was on average 1.0 eV from the measured one and its dE/dP 7 meV per GPa, though a soft crystal's error per GPa can be many times that."}, "notes": ["Its molecules, chains or layers are only weakly bound to one another, so the modulus, and any slope per GPa, is rough.", "The slopes leave out spin–orbit coupling, which can change them.", "The remaining notes are on the crystal's structure and ground state.", "The gap of a halide in r²SCAN+rVV10 is typically 25 to 35% too narrow, by our tests."], "caution": "The crystal's structure or ground state is in some doubt; see the notes after the results.", "values": {"gap_slope_with_pressure_meV_per_GPa": -254, "gap_slope_with_log_volume_eV": 4.7, "least_direct_gap_slope_with_log_volume_eV": 5.51, "hydrostatic_bulk_modulus_GPa": 18.5}, "structure": {"cell": {"a": 7.87, "b": 5.316, "c": 8.486, "beta": 97.54}, "sites": [["Na", "4e", 0.1221, 0.2203, 0.1478], ["Sb", "4e", 0.336, 0.7366, 0.3709], ["F", "4e", 0.1221, 0.5653, 0.8488], ["F", "4e", 0.1631, 0.0353, 0.9166], ["F", "4e", 0.2623, 0.5997, 0.157], ["F", "4e", 0.394, 0.0449, 0.2332]], "relaxed_in": "r²SCAN+rVV10", "starting_structure": "a measured one from the Crystallography Open Database"}, "ground_state": {"method": "r²SCAN+rVV10", "program": "dft", "energy_above_hull_meV_per_atom": 0, "band_gap_eV": 4.71, "band_gap_with_spin_orbit_eV": 4.68, "magnetic_order": "none"}, "notes_on_the_results": {"notes": ["With 2% less and more volume (steps of 0.02 in ln V), and the shape and atoms relaxed, the pressure changes by +0.41 and −0.33 GPa, which is a bulk modulus of 18.5 GPa. Each 1% of volume changes a by 0.40%, b by 0.47% and c by 0.06%, and the angles too.", "The r²SCAN+rVV10 gap changes by −94 meV when squeezed and by +94 meV when stretched, so dE/d ln V is 4.70 eV and dE/dP is −254.0 meV per GPa.", "The least direct gap changes by −114 meV when squeezed and by +106 meV when stretched, so its dE/d ln V is 5.51 eV and its dE/dP is −297.6 meV per GPa.", "The remaining notes are on the crystal's structure and ground state.", "Its volume ends 8% smaller than in the measured structure from which it began. The calculation leaves out thermal and zero-point expansion.", "Learned potentials relaxed some other structures of this formula and put them higher, and DFT didn't calculate them, so one may still be lower."]}, "run_times": {"this_property": ["r²SCAN+rVV10 relaxation in a fixed cell, 9 runs (24 atoms, 120 k-points): from 15 s (1 step) to 42 s (7 steps) on 16 vCPUs, summing to 4.4 min.", "r²SCAN+rVV10 single point with band energies, 3 runs (24 atoms, 32 k-points, bands at 58 k-points): 11 to 14 s each on 16 vCPUs (AMD EPYC), summing to 37 s.", "Together these used 81 vCPU-minutes."]}}